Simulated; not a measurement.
{"formula": "ErIrSn", "space_group": "P-62m", "property": "Bader charges", "method": {"name": "r²SCAN, with Bader's analysis of the density", "program": "our DFT code", "known_error": "In our tests on ten compounds of lanthanides with 4f in the core, our DFT code's charge on the lanthanide was 0.03 to 0.08 e higher than VASP's, and no other element's differed by more."}, "notes": ["Sites are numbered by element in the order of the structure's list, and are given only where an element's atoms differ by 0.05 e or more.", "A Bader charge is not an oxidation state: in a salt it's usually smaller, and in an alloy it also counts how the atoms share the space.", "Our own script averages the atoms' charges, and gives any maximum of the density on a bond between two like atoms of a non-metal or metalloid to those atoms.", "Electrons between the atoms, as in an electride, count as an atom's unless the density has a maximum there.", "The values leave out spin–orbit coupling.", "The remaining notes are on the crystal's structure and ground state.", "Er is calculated as trivalent, with its 4f electrons held in the core, so their moment and levels are left out. Its PAW file is pslibrary's, regenerated with an added f projector that was set by agreement with VASP.", "The ground state's values with spin–orbit coupling are our DFT code's without it, plus the changes that VASP finds in r²SCAN, since our DFT code can't add it with our PAW files that hold 4f electrons in the core."], "caution": "The crystal's structure or ground state is in some doubt; see the notes after the results.", "structure": {"cell": {"a": 7.452, "c": 3.853}, "sites": [["Er", "3f", 0.4044, 0, 0], ["Ir", "1a", 0, 0, 0], ["Ir", "2d", "1/3", "2/3", 0.5], ["Sn", "3g", 0.7379, 0, 0.5]], "relaxed_in": "r²SCAN", "starting_structure": "a calculated one from the Materials Project"}, "values": {"mean_charges_e": {"Er": 1.63, "Ir": -1.76, "Sn": 0.13}, "charges_of_unlike_sites_e": {"Ir1": -1.61, "Ir2": -1.83}, "mean_basin_volumes_Å3": {"Er": 15.1, "Ir": 25.8, "Sn": 20.9}}, "ground_state": {"method": "r²SCAN", "program": "our DFT code", "energy_above_hull_meV_per_atom": 0, "magnetic_order_without_4f_moments": "none"}, "notes_on_the_results": {"notes": ["The remaining notes are on the crystal's structure and ground state.", "Learned potentials relaxed some other structures of this formula and put them higher, and DFT didn't calculate them, so one may still be lower."]}, "run_times": {"this_property": ["Our DFT code, r²SCAN single point with Bader charges (9 atoms, 637 k-points): 38 s on 4 vCPUs (AMD EPYC)."]}}